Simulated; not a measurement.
{"material": "amorphous Ti₀.₉Nb₀.₁O₁.₂₅N₀.₅₃ on GaN", "family": "amorphous insulators on GaN and silicon carbide", "design": {"channel": "GaN", "host": "Ti", "guest": "Nb", "share": 0.1, "nitrogen": 0.3}, "what": "band alignment of amorphous Ti₀.₉Nb₀.₁O₁.₂₅N₀.₅₃ on GaN(0001)", "method": "The line-up is the mean of 10 stacks in r²SCAN, and the insulator's edges are the median of 6 vibrating cells in dielectric-dependent PBE0. All were quenched with the learned potential PET-MAD. The channel's edges are HSE06's, with spin–orbit coupling. The code is our DFT code, but for the channel's lattice and spin–orbit shift and the permittivity, which are VASP's. The interfaces are abrupt, with no interlayer. A stack has a gap if r²SCAN gives it over 0.3 eV at its one k-point. The others are averaged in, and the barriers are unsound if they are the majority. The optical permittivity is from r²SCAN in VASP.", "check_against_measurements": {"summary": "Barriers for holes were compared with 18 photoemission values from three groups, mostly of simple oxides on GaN. A change of insulator within one group's values was 0.63 eV off, against 1.03 eV for predicting no change, but among the metal oxides alone it was hardly better than predicting no change. Barriers for electrons failed the same check (1.6 eV off, no better than no change), and oxynitrides, the interface's own dipole and the other properties are unchecked.", "properties": {"barrier for holes": {"bar": "missed, with an error in a change of 0.63 eV, where 0.5 was allowed and predicting no change gives 1.03", "least_change_taken_as_resolved": "0.65 eV"}}, "failed": {"barrier for electrons": "an error in a change of 1.63 eV, against a bar of 0.50 and 1.60 for predicting no change"}}, "known_limit": "Against 12 measured cases on GaN and SiC, ten of this method's conduction edges were within about 0.8 eV, as often high as low. MgO's was about 3 eV too low, and that of an oxide of Al and Ti 1.5 eV too high. So a change in the barrier for electrons between insulators was no better than predicting none.", "caveats": ["By our own rule, a cell is partly crystallised if its cations' strongest Bragg peak is over half a perfect crystal's. Glassy ones have 0.15 to 0.4 of it, and some lie between.", "The hybrid's gaps of these glasses can miss those of real films by about 2 eV either way. Silica's is 9.9 eV against a measured 8.9 (Afanas'ev and Stesmans, 2000), and MgO's barriers on GaN are 2.3 eV for holes and 0.1 for electrons, against a measured 1.2 and 2.8 (Supardan and colleagues, 2019)."], "against_photoemission": "This very pair wasn't compared. In the check's TiO₂ on GaN, the insulator's conduction edge over the channel's valence edge is 0.53 eV above one group's measured value, and the barrier for holes is 0.34 eV above one group's measured value. Nitrogen moves the valence edge, and this design may miss by another amount.", "percent_of_stacks_with_a_gap": 90.0, "channel_gap_ev": 3.154, "values": {"electron_barrier_ev": 0.13, "hole_barrier_ev": -0.071, "insulator_gap_ev": 3.213}, "standard_errors_of_sampling": {"electron_barrier_ev": 0.103, "hole_barrier_ev": 0.112, "insulator_gap_ev": 0.09}, "partly_crystallised_but_counted_with_the_rest": {"stacks": "0 of 10", "cells_of_the_glass": "0 of 6"}, "definitions": "The barrier for holes is the channel's valence edge less the insulator's, and that for electrons is the insulator's conduction edge less the channel's. By our own rule, the glass's valence edge passes over one filled level for every 20 anions, which in oxides usually puts it 0.2 to 0.7 eV under the highest, and with nitrogen can put it further. Its conduction edge passes over up to as many empty levels that are spread over fewer than ten atoms.", "run_times": ["r²SCAN and HSE06 on the channel's crystal in our DFT code (4 atoms): 11 s on 16 vCPUs (Intel Xeon).", "melt, quench and vibrations of the glass with PET-MAD, 6 runs (106 atoms): 1,038 to 2,767 s each on 4 vCPUs (AMD EPYC, Intel Xeon).", "r²SCAN relaxation of the glass in our DFT code, 6 runs (106 atoms): 136 to 566 s each on 16 vCPUs (AMD EPYC, Intel Xeon).", "levels of the glass in our DFT code, once with HSE06 and twice with dielectric-dependent PBE0, 6 runs (106 atoms): 276 to 607 s each on 16 vCPUs (AMD EPYC, Intel Xeon).", "melt and quench of the insulator on the channel with PET-MAD, 10 runs (287 atoms): 681 to 1,826 s each on 16 vCPUs (AMD EPYC, Intel Xeon).", "r²SCAN relaxation of the stack in our DFT code, 10 runs (377 atoms): 422 to 1,109 s each on 16 vCPUs (AMD EPYC, Intel Xeon)."]}